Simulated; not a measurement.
{"formula": "RhSbS3", "space_group": "Pnma", "property": "relaxed structure and formation energy", "method": {"name": "r²SCAN", "program": "dft", "known_error": "On compounds other than oxides and halides in our tests, it missed measured formation enthalpies by 0.06 eV per atom and volumes by 1.6% on average. Its competing phases and elements may have used one too. Put on one zero, their energies agreed within 0.13 meV per atom in nine of ten, but about one magnetic run in fifty ended in another state."}, "notes": ["A learned potential took the relaxation's first steps, and DFT finished it. No distortion of lower symmetry was looked for, except any that an order of spins or orbitals brings, so the crystal may be unstable against one.", "The values with spin–orbit coupling rest on a further run, with no atom moved. All the others leave it out.", "The hull is built from a list of measured and predicted phases of these elements, in the same method. Most of those were relaxed by a learned potential and then loosely by DFT, which in a few left the potential's cell as it was.", "In our tests the cohesive energies of 22 transition metals missed by 0.4 eV per atom on average, and a compound carries its elements' errors in proportion.", "A label such as S1 counts that element's sites, in the structure's order.", "The formation energy is relative to fcc Rh, rhombohedral Sb and orthorhombic S₈.", "Our list of phases has no other structure of this formula, so none was compared."], "caution": "Some of these results are doubtful; see the notes after them.", "values": {"formation_energy_eV_per_atom": -0.483, "energy_above_hull_meV_per_atom": 12, "cohesive_energy_eV_per_atom": 3.85, "band_gap_eV": 0.76, "gap_is_direct": false, "least_direct_gap_eV": 1.15, "density_g_per_cm3": 5.31, "volume_Å3_per_atom": 20.06, "magnetic_order": "none", "formation_energy_with_spin_orbit_eV_per_atom": -0.479, "band_gap_with_spin_orbit_eV": 0.75, "least_direct_gap_with_spin_orbit_eV": 1.13, "dimensions_of_bonding": 3, "is_polar": false, "nearest_neighbours_Å": {"Rh–S": 2.35, "Sb–S": 2.53}, "neighbours": {"Rh": "6 S at 2.35 to 2.41 Å [RhS₆ octahedron, angles 81 to 100°]", "Sb": "6 S at 2.53 to 3.20 Å [2 more S at 3.60 Å]", "S1": "2 Rh at 2.41 Å and 3 Sb (1 at 2.61 and 2 at 3.20 Å)", "S2": "1 Rh at 2.35 Å and 2 Sb at 2.53 Å", "S3": "3 Rh (1 at 2.38 and 2 at 2.40 Å) and 1 Sb at 2.86 Å"}, "shortest_distances_of_other_pairs_Å": {"Rh–Rh": 3.61, "Sb–Sb": 3.67, "Rh–Sb": 3.71}, "lowest_mixture_of_other_formulas": [{"formula": "RhSbS4", "space_group": "C2/m", "share_of_atoms": 0.8, "formation_energy_eV_per_atom": -0.451, "structure_is_from": "Alexandria"}, {"formula": "RhSbS", "space_group": "P2_13", "share_of_atoms": 0.2, "formation_energy_eV_per_atom": -0.675, "structure_is_from": "the Materials Project"}], "energy_above_that_mixture_meV_per_atom": 12}, "structure": {"cell": {"a": 8.754, "b": 3.666, "c": 12.498}, "sites": [["Rh", "4c", 0.1637, 0.25, 0.048], ["Sb", "4c", 0.0108, 0.25, 0.6697], ["S", "4c", 0.1745, 0.25, 0.4948], ["S", "4c", 0.2989, 0.25, 0.2109], ["S", "4c", 0.4952, 0.25, 0.6014]], "relaxed_in": "r²SCAN", "before_relaxation": {"source": "a calculated one from the Alexandria database", "space_group": "Pnma", "cell": {"a": 8.76, "b": 3.696, "c": 12.482}, "sites": [["Rh", "4c", 0.166, 0.25, 0.0471], ["Sb", "4c", 0.0031, 0.25, 0.6691], ["S", "4c", 0.1725, 0.25, 0.4939], ["S", "4c", 0.3033, 0.25, 0.21], ["S", "4c", 0.4924, 0.25, 0.6011]]}}, "notes_on_the_results": {"notes": ["Through its 6 S, Rh shares edges with 4 Rh and 3 Sb, and corners with 5 Sb. Through its 6 S, Sb shares edges with 3 Rh and 4 Sb, and corners with 5 Rh.", "The relaxed crystal is itself among the listed phases, one from Alexandria.", "No moments survive from a start with parallel spins.", "The band gap is indirect, from Γ to the zone-boundary point k = (0, 0.5, 0.5). The least direct gap lies at a point near k = (0, 0, 0.33). Here k is in the reciprocal axes of the conventional cell.", "Without spin–orbit coupling, a narrow gap in r²SCAN of a compound of Sb, Te, Hg or Tl can be too wide as well as too narrow."]}, "run_times": {"relaxation_and_ground_state": ["The learned potential PET-MAD, first guess at the structure, which DFT may not use (20 atoms): 15 s on 4 vCPUs (AMD EPYC).", "r²SCAN single point, 3 runs (20 atoms): from 15 s (36 k-points) to 27 s (30 k-points, spin-polarised) on 4 vCPUs (AMD EPYC), summing to 63 s.", "r²SCAN single point (20 atoms, 128 k-points): 10 s on 16 vCPUs (AMD EPYC).", "r²SCAN relaxation (20 atoms, 48 k-points, 8 steps): 17 s on 16 vCPUs (AMD EPYC).", "r²SCAN single point with band energies, 2 runs (20 atoms, 60 k-points): 9 s (bands at 30 k-points) and 19 s (bands at 96 k-points) on 16 vCPUs (AMD EPYC).", "r²SCAN+SOC single point with band energies (20 atoms, 36 k-points, bands at 15 k-points): 34 s on 16 vCPUs (AMD EPYC).", "Together these used 29 vCPU-minutes."]}}